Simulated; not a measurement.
{"formula": "Ba2AlSn3", "space_group": "Cm", "property": "orbital make-up of the electronic states", "method": {"name": "r²SCAN, with Löwdin's projections of the states", "program": "our DFT code", "known_error": "In our tests on 61 crystals, our DFT code and VASP agreed within 0.05 eV on a centre and 1 point on a share nine times in ten, but another choice of orbitals often changes a share by 10 to 60% of itself, and typically moves a centre by 0.1 eV, or by 0.3 for an early metal's d and 0.7 for a metal's p."}, "notes": ["Our DFT code projects the states on free atoms' orbitals, made orthogonal by Löwdin's method, and our own script averages over energy, so counts and shares are approximate.", "A shell's centre is the mean energy of the middle 80% of its filled states, over all its element's atoms, and its marks are the means around their 10% and 90% points. Its count includes its share of the bonds, so a formally empty shell has one too.", "Energies are from the Fermi level, and states are counted down to −17 eV. A shell may have gaps between its marks, so its centre is a mean and needn't be a level. Weight in a distant band can pull a mark far out, and the centre too.", "Densities of states are of both spins, and are converged to about 5%, except beside narrow peaks and in dips. Those at the Fermi level are averaged over about 0.1 eV, so beside a steep edge they take in its tail.", "The rest of the states lies in shells that aren't named, such as most elements' outer s, or in no orbital, as between the atoms. Most metals' empty p shells aren't projected on, so their neighbours' counts and shares take in part of that weight.", "The empty d shell of Ba is projected on for the shares, and not for the counts.", "The d shell of Ba is wide enough to take in part of the neighbours' states, so its weight at the Fermi level can be too high.", "These states are calculated without spin–orbit coupling, which would split Ba 5p and Sn 5p."], "structure": {"cell": {"a": 13.6, "b": 4.664, "c": 8.09, "beta": 126.39}, "sites": [["Ba", "2a", 0, 0, 0], ["Ba", "2a", 0.4943, 0, 0.5012], ["Al", "2a", 0.2094, 0, 0.8815], ["Sn", "2a", 0.2876, 0, 0.6367], ["Sn", "2a", 0.6994, 0, 0.3698], ["Sn", "2a", 0.7792, 0, 0.1043]], "relaxed_in": "r²SCAN", "starting_structure": "a calculated one from the Alexandria database"}, "values": {"filled_shells": {"Ba 5p": {"electrons_per_atom": 6.0, "centre_eV": -14.02, "lower_mark_eV": -14.1, "upper_mark_eV": -13.8}, "Al 3p": {"electrons_per_atom": 2.5, "centre_eV": -2.53, "lower_mark_eV": -8.1, "upper_mark_eV": -0.4}, "Sn 5s": {"electrons_per_atom": 1.5, "centre_eV": -7.51, "lower_mark_eV": -9.3, "upper_mark_eV": -3.9}, "Sn 5p": {"electrons_per_atom": 3.2, "centre_eV": -2.43, "lower_mark_eV": -6.4, "upper_mark_eV": -0.8}}, "states_at_the_fermi_level_per_eV_per_atom": 0.44, "mean_states_per_eV_per_atom_in_ranges_from_the_fermi_level": {"−1.5 to 0 eV": 0.43, "−0.3 to 0 eV": 0.44, "0 to 0.3 eV": 0.36, "0 to 1.5 eV": 0.39}, "shares_at_the_fermi_level_percent": {"Ba 5d": 40, "Sn 5p": 30, "Al 3p": 18, "Sn 5s": 3, "the rest": 9}, "states_at_the_fermi_level_per_eV_per_atom_of_its_element": {"Ba 5d": 0.52, "Al 3p": 0.47, "Sn 5s": 0.023, "Sn 5p": 0.27}}, "ground_state": {"method": "r²SCAN", "program": "our DFT code", "energy_above_hull_meV_per_atom": 37, "magnetic_order": "none"}, "notes_on_the_results": {"notes": ["Within 1.5 eV of the Fermi level the density of states, per eV and atom and averaged over about 0.1 eV, is highest (0.67) at −1.10 eV. It stays above half of that from −2.93 to −0.83 eV, which reaches beyond those 1.5 eV. Within 1.5 eV of the Fermi level it is lowest (0.19) at +0.65 eV."]}, "run_times": {"this_property": ["Our DFT code, r²SCAN single point with density of states, 2 runs (6 atoms, 9×9×9 k-mesh, 16×16×16 k-mesh for the density of states): 1.8 to 1.9 min each on 16 vCPUs (AMD EPYC).", "Of these, the runs added for the analysis of the shells (methods run: r²SCAN) used 31 vCPU-minutes.", "Of these, the runs added for the analysis of the Fermi level (methods run: r²SCAN) used 29 vCPU-minutes.", "A calculation may also rest on runs that weren't added for it."]}}